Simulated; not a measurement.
{"formula": "BaNiPtIn2", "space_group": "P4/nmm", "property": "plasma frequency and Fermi velocity", "method": {"name": "r²SCAN", "program": "The DFT code and BoltzTraP2 26.3.1", "known_error": "In our tests on 28 metals, its plasma frequencies missed the measured ones by 13% in the median and were mostly too high, most of all in the magnets Fe and FeSn, at 1.7 and 2.6 times the measured."}, "notes": ["BoltzTraP2 interpolated the bands from 228 irreducible k-points. The sums over the Fermi surface are at 300 K, without spin–orbit coupling. The plasma frequency is Drude's, unscreened. All electrons are taken to have one mean free path λ, which isn't calculated. Correlations that make electrons heavier are left out."], "structure": {"origin_choice": 2, "cell": {"a": 4.675, "c": 10.732}, "sites": [["Ba", "2c", 0.25, 0.25, 0.2354], ["Ni", "2a", 0.75, 0.25, 0], ["Pt", "2c", 0.25, 0.25, 0.6369], ["In", "2b", 0.75, 0.25, 0.5], ["In", "2c", 0.25, 0.25, 0.8966]], "relaxed_in": "r²SCAN", "starting_structure": "a calculated one from the Open Quantum Materials Database"}, "values": {"plasma_frequency_eV": 4.35, "rms_fermi_velocity_1e5_m_per_s": 5.44, "resistivity_times_mean_free_path_1e-16_ohm_m2": 14.4, "lowest_plasma_frequency_eV": 2.98, "highest_plasma_frequency_eV": 4.9, "resistivity_times_mean_free_path_along_best_axis_1e-16_ohm_m2": 11.2, "resistivity_times_mean_free_path_along_worst_axis_1e-16_ohm_m2": 34.3}, "ground_state": {"method": "r²SCAN", "program": "dft", "energy_above_hull_meV_per_atom": 99, "magnetic_order": "none"}, "notes_on_the_results": {"notes": ["The plasma frequency is 4.90 eV in the ab plane and 2.98 along c, with a root mean square of 4.35. On their own k-mesh, these sums have 0.58 states per eV and atom at the Fermi level.", "The resistivity times λ is 11.2 × 10⁻¹⁶ Ω m² in the ab plane and 34.3 along c, with a harmonic mean of 14.4."]}, "run_times": {"this_property": ["r²SCAN single point with band energies (10 atoms, 196 k-points, bands at 40 k-points): 26 s on 4 vCPUs (AMD EPYC).", "r²SCAN single point with band energies, 4 runs (10 atoms, 196 k-points): from 12 s (bands at 98 k-points) to 22 s (bands at 320 k-points) on 16 vCPUs (AMD EPYC), summing to 68 s.", "BoltzTraP2, band interpolation and Boltzmann transport, 3 runs (10 atoms): from 3 s (10 bands, 40 irreducible k-points) to 5 s (10 bands, 228 irreducible k-points) on 4 vCPUs (Intel Xeon), summing to 12 s.", "Together these used 21 vCPU-minutes."]}}